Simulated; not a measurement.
{"formula": "Na3AlF6", "space_group": "P2_1/c", "property": "the electronic and static permittivities, Born charges and optical vibrations at Γ", "method": {"name": "the dielectric response, starting from the crystal as relaxed in r²SCAN0", "program": "our DFT code", "run_in": "r²SCAN0", "as_run": ["Our DFT code calculated the response to a field and the vibrations at Γ by perturbation theory in r²SCAN0, for the relaxed crystal. The force constants come from a coarser k-mesh than usual, and are corrected by the change that r²SCAN shows between the two."], "by_quantity": ["birefringence: r²SCAN0, of the electrons alone, at long wavelengths; in size", "refractive index: r²SCAN0, of the electrons alone, at long wavelengths"], "in_general": "Perturbation theory gives the electronic permittivity and, except in most magnets, the Born charges. Where it can't take the ground state's functional, another stands in. Harmonic vibrations give the ions' part. Against measurements, r²SCAN's electronic permittivity was typically 5% off (HSE06's 2%), at worst 31% high or 66% low, and the top frequency 3%. Across 120 crystals, r²SCAN's static permittivity was typically 4% off below 20, and 21% above. Our DFT code gives the electrons' response and force constants. A repeat uses VASP. Our own scripts take slopes where runs give only forces or Berry phases, impose symmetry and sum rules, find the modes, and apply Gonze and Lee's formulas."}, "notes": ["Our DFT code calculated the response to a field and the vibrations at Γ by perturbation theory in r²SCAN0, for the relaxed crystal. The force constants come from a coarser k-mesh than usual, and are corrected by the change that r²SCAN shows between the two."], "structure": {"cell": {"a": 5.32, "b": 5.549, "c": 9.301, "beta": 124.57}, "sites": [["Na", "2a", 0, 0, 0], ["Na", "4e", 0.2288, 0.0582, 0.7466], ["Al", "2d", 0.5, 0, 0.5], ["F", "4e", 0.1771, 0.1747, 0.4513], ["F", "4e", 0.2689, 0.7311, 0.4332], ["F", "4e", 0.3899, 0.0479, 0.2802]], "relaxed_in": "r²SCAN0", "starting_structure": "a measured one from the Crystallography Open Database"}, "values": {"electronic_permittivity": 1.78, "static_permittivity": 6.0, "refractive_index": 1.335, "birefringence": 0.002, "lowest_optical_vibration_at_Γ_in_cm⁻¹": 90, "highest_vibration_at_Γ_without_the_longitudinal_shift_in_cm⁻¹": 645, "highest_vibration_at_Γ_with_the_longitudinal_shift_in_cm⁻¹": 703}, "notes_on_the_results": {"notes": ["Electronic permittivity ε∞, with the ions held: 1.78 along b, and from 1.78 to 1.78 in the plane of a and c, with a mean of 1.78. Well below the gap and above the vibrations, the mean gives a refractive index of 1.335, and the birefringence is 0.002.", "Born charges in e, as means over directions: Na1 +1.05, Na2 +1.06, Al +2.72, F1 −0.98 (principal values −1.22, −0.87 and −0.85), F2 −0.99 (principal values −1.25, −0.87 and −0.84), F3 −0.98 (principal values −1.23, −0.87 and −0.83).", "Static permittivity, with the ions free and the cell held: 5.00 along b, and from 5.02 to 7.95 in the plane of a and c, with a mean of 5.99. Of the 4.21 that the ions add to the mean, 1.05 comes from the vibration at 95 cm⁻¹ (kinetic energy 65% F, 23% Na and 12% Al), 0.53 from that at 182 cm⁻¹ (49% Na and 49% F) and 0.36 from that at 161 cm⁻¹ (74% Na and 21% F). The polar vibrations' mean frequency, weighted by what each adds and taken over inverse squares, is 149 cm⁻¹.", "Optical vibrations at Γ, without the longitudinal shift, run from 90 to 645 cm⁻¹, and number 57. The lowest one's kinetic energy is 59% F, 27% Na and 14% Al, and the highest one's 64% Al and 35% F. With the field that a long polar wave brings, the highest frequency in any direction is 703 cm⁻¹."]}, "run_times": {"this_calculation": ["Our DFT code, r²SCAN0 DFPT Γ-point phonons with their ground state (20 atoms, 24 k-points): 23 min on 16 vCPUs (AMD EPYC).", "Our DFT code, r²SCAN DFPT Γ-point phonons with their ground state, 2 runs (20 atoms): 2.0 min (24 k-points) and 2.4 min (36 k-points) on 16 vCPUs (AMD EPYC).", "Our DFT code, r²SCAN0 single point (20 atoms, 12 k-points): 16 s on 16 vCPUs (AMD EPYC).", "Our DFT code, r²SCAN0 DFPT permittivity and Born charges with their ground state (20 atoms, 12 k-points): 2.0 min on 16 vCPUs (AMD EPYC).", "Together these used 7.9 vCPU-hours."]}}